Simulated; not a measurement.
{"formula": "Rb2TeBr4F2", "space_group": "C2/m", "property": "Bader charges", "method": {"name": "r²SCAN+rVV10, with Bader's analysis of the density", "program": "our DFT code", "known_error": "In our tests on over 100 crystals, our DFT code's and VASP's mean charges of an element differed by 0.01 e in the median, and by about 0.3 e at most, in perchlorates, where our DFT code's match a calculation with all the electrons."}, "notes": ["A Bader charge is not an oxidation state: in a salt it's usually smaller, and in an alloy it also counts how the atoms share the space.", "Our own script averages the atoms' charges, and gives any maximum of the density on a bond between two like atoms of a non-metal or metalloid to those atoms.", "The values leave out spin–orbit coupling.", "The remaining notes are on the crystal's structure and ground state.", "The gap of a halide in r²SCAN+rVV10 is typically 25 to 35% too narrow, by our tests.", "With spin–orbit coupling a gap in r²SCAN+rVV10 is usually too narrow, so it needn't be nearer the real one than the gap without."], "structure": {"cell": {"a": 11.783, "b": 7.631, "c": 5.945, "beta": 103.31}, "sites": [["Rb", "4i", 0.3266, 0, 0.6729], ["Te", "2a", 0, 0, 0], ["Br", "8j", 0.1009, 0.2586, 0.7969], ["F", "4i", 0.143, 0, 0.2732]], "relaxed_in": "r²SCAN+rVV10", "starting_structure": "a calculated one from the Alexandria database"}, "values": {"mean_charges_e": {"Rb": 0.87, "Te": 1.94, "Br": -0.54, "F": -0.76}, "mean_basin_volumes_Å3": {"Rb": 28.3, "Te": 17.3, "Br": 37.4, "F": 18.4}}, "ground_state": {"method": "r²SCAN+rVV10", "program": "our DFT code", "energy_above_hull_meV_per_atom": 72, "magnetic_order": "none"}, "run_times": {"this_property": ["Our DFT code, r²SCAN+rVV10 single point with Bader charges (9 atoms, 180 k-points): 11 s on 16 vCPUs (Intel Xeon)."]}}